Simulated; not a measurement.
{"formula": "ZnInGaSe4", "space_group": "I-4", "property": "lattice thermal conductivity", "of": {"temperature_K": 600}, "method": {"name": "the phonons' Boltzmann equation with three-phonon, four-phonon and isotope scattering, and wave-like tunnelling between branches, on forces from r²SCAN+rVV10", "program": "The DFT code, phono3py 4.13 and FourPhonon 1.3, with our own scripts for the force constants", "known_error": "In our test of r²SCAN near 300 K on 44 crystals that are bonded in three dimensions, it lay typically 13% above single crystals' measured values and 50% above polycrystals', and one in ten was off by a factor of 2."}, "notes": ["In and Ga are ordered here on sites with like surroundings, over which a real sample may mix them at random. The conductivity is the ordered model's. Scattering by disorder is left out, so the disordered alloy's may be several times lower, above all where it mixes unlike masses.", "The conductivity is a mean over directions, for the perfect lattice as it is at 0 K, whether or not that survives to this temperature.", "The force constants were fitted to the forces in 206 randomly displaced supercells, with Born charges found by perturbation theory with r²SCAN.", "The strongest bonds set the cubic forces' share, which says little of a loosely held atom.", "The carriers' medians are weighted by the heat that each mode carries, and that of the free path needn't be the product of the other two. These medians follow whichever modes still carry the heat, so more scattering can raise them.", "Branches are counted from the lowest at each wavevector.", "The phonons' mesh has 1,690 wavevectors, and a listed mode's share of the heat is that of all its equivalent wavevectors together. The modes nearest Γ also stand for the longer waves that the mesh misses, so their shares, and those of the lowest frequencies, depend on the mesh. The four-phonon rates are sampled at random, so the lifetime and share of a mode that is scattered mostly that way can be far off.", "Tunnelling between branches is in the conductivity, and is left out of the shares of the heat and of the medians.", "Wavevectors q are in the reciprocal axes of the conventional cell.", "The remaining notes are on the crystal's structure and ground state.", "The gap in r²SCAN+rVV10 is typically 20 to 30% too narrow, by our tests."], "values": {"conductivity_W_per_m_K": 2.9, "conductivity_by_axis_W_per_m_K": {"a": 3.0, "b": 3.0, "c": 2.9}, "isotopically_pure_conductivity_W_per_m_K": 3.0, "conductivity_in_100_nm_grains_W_per_m_K": 2.0, "conductivity_by_axis_within_one_100_nm_grain_W_per_m_K": {"a": 2.1, "b": 2.1, "c": 1.8}, "frequency_below_which_heat_is_carried_in_100_nm_grains_cm-1": {"50%": 44, "90%": 83}, "percent_of_heat_by_the_lowest_three_branches_in_100_nm_grains": 78, "lattice_thermal_diffusivity_mm2_per_s": 1.8, "isochoric_heat_capacity_MJ_per_m3_K": 1.63, "heat_carriers": {"median_free_path_nm": 38, "median_speed_km_per_s": 1.9, "median_lifetime_ps": 18, "percent_of_heat_capacity_that_carries_half_the_heat": 1.2}, "frequency_below_which_heat_is_carried_cm-1": {"50%": 37, "90%": 75}, "percent_of_heat_by_frequency_cm-1": {"0 to 20": 20, "20 to 30": 20, "30 to 40": 18, "40 to 50": 16, "50 to 60": 8, "60 to 70": 6, "70 to 80": 4, "80 to 90": 3, "over 90": 5}, "percent_of_heat_by_branch": {"1": 33, "2": 27, "3": 25, "4": 3, "5": 4, "6": 3, "7 to 21": 5}, "modes_that_carry_the_most_heat": [{"branch": 3, "at": "q = (1/13, 0, 1/5)", "equivalent_wavevectors": 8, "frequency_cm-1": 27, "speed_km_per_s": 3.5, "lifetime_ps": 36, "percent_of_heat": 3.0}, {"branch": 3, "at": "q = (1/13, 0, 0)", "equivalent_wavevectors": 4, "frequency_cm-1": 16, "speed_km_per_s": 3.4, "lifetime_ps": 78, "percent_of_heat": 2.9}, {"branch": 1, "at": "q = (1/13, 0, 1/5)", "equivalent_wavevectors": 8, "frequency_cm-1": 13, "speed_km_per_s": 1.8, "lifetime_ps": 110, "percent_of_heat": 2.4}, {"branch": 1, "at": "q = (1/13, 0, 0)", "equivalent_wavevectors": 4, "frequency_cm-1": 11, "speed_km_per_s": 2.3, "lifetime_ps": 130, "percent_of_heat": 2.2}, {"branch": 3, "at": "q = (0, 0, 1/5)", "equivalent_wavevectors": 2, "frequency_cm-1": 20, "speed_km_per_s": 3.4, "lifetime_ps": 78, "percent_of_heat": 2.0}, {"branch": 2, "at": "q = (1/13, 0, 0)", "equivalent_wavevectors": 4, "frequency_cm-1": 12, "speed_km_per_s": 2.6, "lifetime_ps": 94, "percent_of_heat": 2.0}, {"branch": 1, "at": "q = (1/13, 1/13, 1/5)", "equivalent_wavevectors": 8, "frequency_cm-1": 16, "speed_km_per_s": 1.9, "lifetime_ps": 70, "percent_of_heat": 1.5}, {"branch": 3, "at": "q = (1/13, 1/13, 1/5)", "equivalent_wavevectors": 8, "frequency_cm-1": 35, "speed_km_per_s": 3.8, "lifetime_ps": 19, "percent_of_heat": 1.5}], "heat_capacity_weighted_anharmonic_linewidth_percent_of_frequency": 2.1, "cubic_forces_at_classical_thermal_displacements_percent_of_harmonic": 27, "four_phonon_percent_of_heat_carrying_phonons_scattering": 15, "tunnelling_percent_of_conductivity": 3}, "structure": {"cell": {"a": 5.556, "c": 11.401}, "sites": [["Zn", "2a", 0, 0, 0], ["In", "2c", 0, 0.5, 0.25], ["Ga", "2b", 0, 0, 0.5], ["Se", "8g", 0.2193, 0.2733, 0.6261]], "relaxed_in": "r²SCAN+rVV10", "starting_structure": "a calculated one, made by putting other elements into a structure from the Materials Project or the Crystallography Open Database and relaxing it with the learned potential PET-OMat"}, "ground_state": {"method": "r²SCAN+rVV10", "program": "dft", "energy_above_hull_meV_per_atom": 3, "magnetic_order": "none"}, "notes_on_the_results": {"notes": ["The conductivity would be 20% higher without four-phonon scattering, and unchanged in the relaxation-time approximation.", "Our own correction for the longest sound waves, which phono3py's mesh samples poorly, gives 10% of the conductivity.", "The grains' walls are taken to scatter every phonon. The conductivity in grains includes 0.10 W/(m K) of tunnelling, which was calculated again with the walls' scattering added to the modes' widths. The values by axis within one grain include tunnelling.", "Tunnelling isn't calculated again for the mean values without four-phonon scattering and with one isotope of each element, but is held at 0.10 W/(m K).", "By the fitted force constants, the lowest optical mode at Γ is 73 cm⁻¹, moving the atoms mostly perpendicular to c, with 44% of its kinetic energy on Se, 28% on In and 21% on Zn; and the lowest mode of the waves that double the cell, at q = (1/2, 1/2, 0), is 40 cm⁻¹, with 46% of its kinetic energy on Se, 35% on In and 10% on Zn. Under 40 cm⁻¹ the fit can be off by tens of cm⁻¹, and can hide a weak instability. A mode can be low because its atoms are heavy, so these shares needn't show which atom is held most loosely.", "A separate calculation of its harmonic spectrum, by frozen waves, found no imaginary mode at its own wavevectors."]}, "run_times": {"this_property": ["Drawing of randomly displaced supercells: 1 s on 4 vCPUs (AMD EPYC).", "r²SCAN+rVV10 single point, 184 runs: from 7 s (35 atoms, 6 k-points) to 26 s (35 atoms, 24 k-points) on 16 vCPUs (AMD EPYC), summing to 33 min.", "r²SCAN+rVV10 single point, 26 runs: from 16 s (21 atoms, 9 k-points) to 25 s (28 atoms, 9 k-points) on 4 vCPUs (AMD EPYC), summing to 8.4 min.", "r²SCAN DFPT permittivity and Born charges with their ground state (7 atoms, 75 k-points, 6×6×6 k-mesh for the density and further k-points of its own for the field's response): 24 s on 16 vCPUs (AMD EPYC).", "phono3py and FourPhonon, phonon Boltzmann transport with three-phonon scattering and randomly sampled four-phonon processes, after a fit of force constants to given forces (7 atoms, 1,690 three-phonon q-points): 5.6 min on 16 vCPUs (Intel Xeon).", "Together these used 11 vCPU-hours."]}}